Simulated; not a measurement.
{"formula": "Sc3Rh2Cu", "space_group": "P4/mmm", "property": "orbital make-up of the electronic states", "method": {"name": "r²SCAN, with Löwdin's projections of the states", "program": "our DFT code", "known_error": "In our tests on 61 crystals, our DFT code and VASP agreed within 0.05 eV on a centre and 1 point on a share nine times in ten, but another choice of orbitals often changes a share by 10 to 60% of itself, and typically moves a centre by 0.1 eV, or by 0.3 for an early metal's d and 0.7 for a metal's p."}, "notes": ["Our DFT code projects the states on free atoms' orbitals, made orthogonal by Löwdin's method, and our own script averages over energy, so counts and shares are approximate.", "A shell's centre is the mean energy of the middle 80% of its filled states, over all its element's atoms, and its marks are the means around their 10% and 90% points. Its count includes its share of the bonds, so a formally empty shell has one too.", "Energies are from the Fermi level, and states are counted down to −12 eV, or −17 for Sc 3d. A shell may have gaps between its marks, so its centre is a mean and needn't be a level. Weight in a distant band can pull a mark far out, and the centre too.", "Densities of states are of both spins, and are converged to about 5%, except beside narrow peaks and in dips. Those at the Fermi level are averaged over about 0.1 eV, so beside a steep edge they take in its tail.", "The rest of the states lies in shells that aren't named, such as most elements' outer s, or in no orbital, as between the atoms. Most metals' empty p shells aren't projected on, so their neighbours' counts and shares take in part of that weight.", "The d shell of Sc is wide enough to take in part of the neighbours' states, so its weight in the filled states and at the Fermi level can be too high."], "structure": {"cell": {"a": 3.189, "c": 9.857}, "sites": [["Sc", "1a", 0, 0, 0], ["Sc", "2g", 0, 0, 0.3309], ["Rh", "2h", 0.5, 0.5, 0.1665], ["Cu", "1d", 0.5, 0.5, 0.5]], "relaxed_in": "r²SCAN", "starting_structure": "a calculated one from the Alexandria database"}, "values": {"filled_shells": {"Sc 3d": {"electrons_per_atom": 1.8, "centre_eV": -2.42, "lower_mark_eV": -4.2, "upper_mark_eV": -0.4}, "Rh 4d": {"electrons_per_atom": 8.4, "centre_eV": -2.9, "lower_mark_eV": -4.0, "upper_mark_eV": -1.8}, "Cu 3d": {"electrons_per_atom": 9.7, "centre_eV": -3.3, "lower_mark_eV": -3.8, "upper_mark_eV": -2.6}}, "states_at_the_fermi_level_per_eV_per_atom": 0.46, "mean_states_per_eV_per_atom_in_ranges_from_the_fermi_level": {"−1.5 to 0 eV": 0.45, "−0.3 to 0 eV": 0.5, "0 to 0.3 eV": 0.49, "0 to 1.5 eV": 0.8}, "shares_at_the_fermi_level_percent": {"Sc 3d": 50, "Rh 4d": 16, "Cu 3d": 5, "the rest": 29}, "states_at_the_fermi_level_per_eV_per_atom_of_its_element": {"Sc 3d": 0.46, "Rh 4d": 0.22, "Cu 3d": 0.13}}, "ground_state": {"method": "r²SCAN", "program": "our DFT code", "energy_above_hull_meV_per_atom": 7, "magnetic_order": "none"}, "notes_on_the_results": {"notes": ["Within 1.5 eV of the Fermi level the density of states, per eV and atom and averaged over about 0.1 eV, is highest (1.20) at +1.30 eV. Within 1.5 eV of the Fermi level it is lowest (0.32) at −0.75 eV."]}, "run_times": {"this_property": ["Our DFT code, r²SCAN single point with density of states (6 atoms, 484 k-points, 3,087-point k-mesh for the density of states): 27 s on 4 vCPUs (AMD EPYC)."]}}